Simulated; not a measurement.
{"film": "amorphous In–Ga oxide (In:Ga = 1:2)", "defect": "an oxygen vacancy", "method": "Plane-wave PAW DFT in VASP 6.6.1, with the potentials In_d, Ga_d_GW, Zn, O and H, at 450 eV, in a periodic amorphous cell of about 72 metal atoms, made self-consistent at the one k-point (¼, ¼, ¼). Each run begins with a rough one in PBEsol, which in a charged cell gives a BRMIX warning, as it starts from neutral atoms. Every run is a single point at a structure that r²SCAN relaxed in our DFT code, in a cell that a learned potential had quenched. A defect's structure is a minimum from a search about one site. It needn't be the lowest there, nor its charge the stable one. The cell has one defect for about 100 O, and a uniform background cancels any charge. Its O are matched to the perfect film's by the least movement, which also names any vacant site, and a distance from the defect is from the nearest of that site and its H. r²SCAN and LAK are meta-GGAs, and HSE06 is a screened hybrid. A quadrupole coupling, as NMR sees it, is C_Q = eQV_zz/h, where V_zz is the largest principal value in size of the electric field gradient at the nucleus, with the atoms at rest and no spin. η is that tensor's asymmetry, from 0 to 1, and near 1 the sign of C_Q means little. Q is 2.85783 for ²H, −25.58 for ¹⁷O, 772 for ¹¹⁵In, 107 for ⁷¹Ga and 122 for ⁶⁷Zn, in mb (Pyykkö, Mol. Phys. 116, 1328, 2018), the last good to 8%. The cores are frozen, so their polarisation is left out. The atoms described are any H, any hydroxyl's O, the nearest metal to any H on metal and, where electrons are trapped, the nearby metal or pair of metals whose spheres gain most s electrons in r²SCAN. Beside an H, those must also match the metals that hold the electrons in our DFT code. If that leaves no O or no metal, the most changed one is added, which is that within 4 Å whose 1s level the defect moves most, up or down. In, Ga and Zn count as bonded to O within 2.65, 2.35 and 2.5 Å, and to H within 2.45, 2.2 and 2.25, and H to O within 1.3.", "film's_making": "The film is modelled by 8 cubic, periodic and stoichiometric cells of 180 atoms, with no surface and no hydrogen of their own. A learned potential cooled each from a melt, at 10 K/ps from 1,900 to 700 K, at no pressure. r²SCAN relaxed the cells to zero pressure, though a cube keeps a shear stress of about 1 GPa, and aged them: it put a vacancy (neutral, and +2) or a proton at each O, or a hydride beside each metal atom, relaxed, undid that and relaxed again, and kept any form that was over 0.04 eV lower with no O–O or metal–metal bond. A wider search can still find lower ones. A sputtered or ALD film isn't made so, and its structure may differ.", "known_errors": "Against PySCF's r²SCAN with all electrons in 11 small molecules, the gradients at In, Ga and Zn were on average 10 to 12% too small with the usual potentials, and 2 to 4% with semicore ones, which free the next s and p shells. With either they were about 4% too small at O, and 3% too large at H. In four cells of amorphous InGaZnO₄, semicore potentials raised In's by 10%, Ga's by 9% and Zn's by 4%. No value here is corrected for that. In five defects' cells with the usual potentials, a cutoff of 600 eV or four k-points moved an element's in r²SCAN by under 1% on average. No larger cell was tried, and no second code has repeated a film.", "lab_check": "Against seven measured couplings of Zn, Ga and O in crystalline oxides and hydroxides, r²SCAN's median miss was 20%, which misses our bar of 15%, LAK's 20% and HSE06's 18%. r²SCAN's were 20 to 26% too small at three Ga, 43% at the one Zn, and up to 17% too large at three O. With semicore potentials, which we tried afterwards, its median miss was 18%. We found none at In or H, or in a film.", "series": "Quadrupole couplings: oxygen vacancies in amorphous In–Ga oxide (In:Ga = 1:2)", "cell": {"name": "cell 6, site 135", "atoms_with_no_defect": "In24 Ga48 O108", "side_Å": 13.07, "film's_density_g/cm³": 5.82}, "charge": "0", "metals_about_the_vacant_site_in_the_perfect_film": "Ga3", "atoms_within_4_Å_of_the_defect_or_described_below,_by_their_numbers_in_this_cell,_xyz_in_Å": "the vacant site: 0.00 0.00 0.00; Ga 31: 0.44 -0.36 1.42; In 5: 1.57 1.51 -0.29; O 108: -1.08 -1.59 1.40; O 171: -1.41 1.60 1.19; O 157: -0.99 -0.79 -2.34; Ga 69: 0.54 -1.84 -2.03; O 130: 0.54 -2.80 -0.43; O 150: 2.04 -0.77 -1.92; Ga 54: -2.61 1.32 -0.11; O 123: 0.00 2.81 -0.90; O 105: 1.97 -1.15 2.20; O 98: -0.30 0.21 3.20; Ga 27: -1.35 -3.12 0.41; O 113: -3.39 -0.32 -0.52; O 142: 1.26 2.87 1.46; Ga 57: -2.67 -1.42 -1.85; O 129: -2.64 2.09 -1.81; Ga 30: 3.54 -0.64 1.34; O 72: 3.65 1.08 0.62; Ga 41: -1.28 1.97 3.06; Ga 50: -0.98 2.91 -2.37; O 95: 2.30 2.11 -2.32; In 13: -2.02 -1.03 3.18; In 16: -0.70 3.77 0.88", "nuclei": [{"nucleus": "¹⁷O of atom 123", "is": "the most changed O within 4 Å", "neighbours_(and_how_many_O_each_metal_has)": "Ga at 1.77 Å (4 O), In at 2.13 Å (4 O), In at 2.14 Å (6 O)", "from_the_defect_Å": 2.95, "in_the_perfect_film": "Ga at 1.82 Å (4 O), In at 2.17 Å (5 O), Ga at 2.17 Å (5 O), In at 2.29 Å (6 O)", "moved_from_there_Å": 0.3, "in_the_perfect_film_in_r²SCAN": {"C_Q_MHz": -2.4, "η": 0.68}, "C_Q_MHz": {"r²SCAN": 4.4, "LAK": 4.06, "HSE06": 4.61}, "η": {"r²SCAN": 0.7, "LAK": 0.74, "HSE06": 0.69}}, {"nucleus": "⁷¹Ga of atom 31", "is": "a metal with a share of the trapped electrons", "neighbours": "O at 1.89, 1.95 and 2.01 Å; nearest metal In at 2.78 Å", "from_the_defect_Å": 1.53, "in_the_perfect_film": "O at 1.80, 1.85, 1.86 and 1.90 Å; nearest metal In at 2.97 Å", "moved_from_there_Å": 0.52, "s_electrons_gained_in_r²SCAN": 0.11, "in_the_perfect_film_in_r²SCAN": {"C_Q_MHz": 22.0, "η": 0.85}, "C_Q_MHz": {"r²SCAN": 23.7, "LAK": 24.7, "HSE06": 24.3}, "η": {"r²SCAN": 0.55, "LAK": 0.66, "HSE06": 0.58}}, {"nucleus": "¹¹⁵In of atom 5", "is": "a metal with a share of the trapped electrons", "neighbours": "O at 2.13, 2.24, 2.25 and 2.31 Å; nearest metal Ga at 2.78 Å", "from_the_defect_Å": 2.2, "in_the_perfect_film": "O at 2.11, 2.12, 2.17, 2.21 and 2.31 Å; nearest metal Ga at 3.06 Å", "moved_from_there_Å": 0.87, "s_electrons_gained_in_r²SCAN": 0.09, "in_the_perfect_film_in_r²SCAN": {"C_Q_MHz": 336, "η": 0.73}, "C_Q_MHz": {"r²SCAN": -196, "LAK": -202, "HSE06": -213}, "η": {"r²SCAN": 0.7, "LAK": 0.65, "HSE06": 0.66}}], "other_atoms_within_4_Å": {"columns": "the atom (and its neighbours), its distance from the defect in Å, C_Q in MHz in the perfect film in r²SCAN, the same here in r²SCAN, LAK and HSE06, and η here in r²SCAN", "rows": ["O 108 (InGa2) 2.38 4.74 5.13 4.67 5.42 0.40", "O 171 (InGa2) 2.44 -5.41 -5.91 -5.75 -6.06 0.36", "O 157 (InGa2) 2.66 5.02 4.88 4.58 5.06 0.83", "Ga 69 (4 O) 2.79 19.5 13.2 13.2 13.7 0.49", "O 130 (Ga3) 2.89 -4.84 5.30 5.02 5.47 0.73", "O 150 (In2Ga) 2.91 -4.05 -3.73 -3.60 -3.88 0.57", "Ga 54 (4 O, was 5 O) 2.92 -12.2 -26.1 -26.2 -27.2 0.89", "O 105 (InGa2) 3.17 4.99 4.35 4.01 4.53 0.00", "O 98 (In2Ga2) 3.22 -1.79 1.60 1.48 1.72 0.70", "Ga 27 (5 O) 3.42 16.0 17.4 17.8 17.9 0.79", "O 113 (Ga3) 3.45 5.43 5.42 5.07 5.63 0.38", "O 142 (In3) 3.46 5.79 5.50 5.13 5.78 0.86", "Ga 57 (4 O) 3.55 17.0 -17.4 -17.5 -18.2 0.96", "O 129 (Ga3) 3.82 5.10 5.87 5.59 6.00 0.47", "Ga 30 (4 O) 3.84 -16.4 17.1 17.0 17.4 0.69", "O 72 (InGa2) 3.85 6.24 5.54 5.15 5.78 0.64", "Ga 41 (5 O) 3.86 12.6 12.9 12.9 13.2 0.13", "Ga 50 (4 O) 3.88 22.2 23.2 23.5 24.1 0.76", "O 95 (In2Ga) 3.89 5.46 5.93 5.52 6.17 0.20", "In 13 (5 O) 3.90 -299 328 324 345 0.80", "In 16 (6 O) 3.93 -201 -141 -139 -147 0.91"]}, "run_times": ["r²SCAN ground state, with core levels and field gradients, in VASP, 2 runs (179 to 180 atoms): 705 to 742 s each on 16 vCPUs (AMD EPYC, Intel Xeon).", "LAK ground state, with core levels and field gradients, in VASP (179 atoms): 680 s on 16 vCPUs (AMD EPYC).", "HSE06 ground state, with core levels and field gradients, in VASP (179 atoms): 3,403 s on 16 vCPUs (AMD EPYC)."]}